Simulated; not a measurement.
{"formula": "NiSeO2", "space_group": "P1", "property": "orbital make-up of the electronic states", "method": {"name": "r²SCAN+U (U = 2.4 eV on Ni), with Löwdin's projections of the states", "program": "our DFT code", "known_error": "In our tests on eleven compounds of Cr to Ni, VASP's U, which acts on other orbitals than our DFT code's, gave the d states 1 to 9 points more of the valence edge, in one made the lowest empty state another band's, and moved the d states' centre up by up to 0.4 eV and the anion's p down by up to 0.6 in the five where those were compared, while another choice of orbitals often changes a share by 10 to 60% of itself."}, "notes": ["Our DFT code projects the states on free atoms' orbitals, made orthogonal by Löwdin's method, and our own script averages over energy, so counts and shares are approximate.", "A shell's centre is the mean energy of the middle 80% of its filled states, over all its element's atoms, and its marks are the means around their 10% and 90% points. Its count includes its share of the bonds, so a formally empty shell has one too.", "What a shell has below the lowest energy that is counted, as in the 2s bands of N, O and F, is left out, so its count can be short.", "Energies are from the valence-band top, and states are counted down to −12 eV. A shell may have gaps between its marks, so its centre is a mean and needn't be a level. Weight in a distant band can pull a mark far out, and the centre too.", "The U lowers the filled states of the shell that it acts on and raises the empty ones, so these figures depend on its size.", "The shares of the highest filled and the lowest empty state are means over any states that are degenerate with them. Those within 0.3 eV can differ, since a flatter band nearby can outweigh that state.", "The rest of the states lies in shells that aren't named, such as most elements' outer s, or in no orbital, as between the atoms. Most metals' empty p shells aren't projected on, so their neighbours' counts and shares take in part of that weight.", "These states are calculated without spin–orbit coupling, which would split Se 4p.", "The remaining notes are on the crystal's structure and ground state.", "In our tests on oxides of divalent Mn or Ni, the gap in r²SCAN with a U was mostly too narrow, by up to 1.8 eV.", "r²SCAN+U can choose the wrong magnetic order, or give one to a crystal that really has none."], "values": {"filled_shells": {"Ni 3d": {"electrons_per_atom": 8.3, "centre_eV": -3.65, "lower_mark_eV": -5.9, "upper_mark_eV": -1.8}, "Se 4p": {"electrons_per_atom": 3.1, "centre_eV": -3.58, "lower_mark_eV": -7.1, "upper_mark_eV": -0.3}, "O 2p": {"electrons_per_atom": 4.8, "centre_eV": -3.92, "lower_mark_eV": -7.0, "upper_mark_eV": -1.3}}, "shares_within_0.3_eV_of_the_valence_band_top_percent": {"Se 4p": 51, "O 2p": 30, "Ni 3d": 14, "the rest": 5}, "shares_within_0.3_eV_of_the_conduction_band_bottom_percent": {"Ni 3d": 69, "Se 4p": 17, "O 2p": 7, "the rest": 7}, "shares_of_the_highest_filled_state_percent": {"Se 4p": 56, "O 2p": 28, "Ni 3d": 13, "the rest": 4}, "shares_of_the_lowest_empty_state_percent": {"Ni 3d": 63, "Se 4p": 19, "O 2p": 8, "the rest": 10}}, "structure": {"cell": {"a": 3.778, "b": 5.505, "c": 5.833, "alpha": 79.81, "beta": 80.79, "gamma": 85.1}, "sites": [["Ni", "1a", 0, 0, 0], ["Ni", "1a", 0.2577, 0.4126, 0.1699], ["Se", "1a", 0.4406, 0.9246, 0.2762], ["Se", "1a", 0.9565, 0.505, 0.7476], ["O", "1a", 0.1987, 0.6816, 0.8797], ["O", "1a", 0.2202, 0.2439, 0.7284], ["O", "1a", 0.2791, 0.6207, 0.4018], ["O", "1a", 0.7772, 0.3469, 0.0662]], "relaxed_in": "r²SCAN+U (U = 2.4 eV on Ni)", "starting_structure": "a calculated one from the Alexandria database"}, "ground_state": {"method": "r²SCAN+U", "program": "our DFT code", "energy_above_hull_meV_per_atom": 327, "magnetic_order": "antiferromagnetic"}, "run_times": {"this_property": ["Our DFT code, r²SCAN+U single point with density of states (16 atoms, 100 k-points, 990-point k-mesh for the density of states, spin-polarised): 3.2 min on 16 vCPUs (AMD EPYC)."]}}